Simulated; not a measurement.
{"formula": "AgRhMo2O8", "space_group": "P-3m1", "property": "effective masses", "method": {"name": "r²SCAN without spin–orbit coupling or phonons, as the bare bands' conductivity masses, averaged over each edge's carriers at 300 K", "program": "The DFT code and BoltzTraP2 26.3.1", "known_error": "We have no test on the edges of a gap that may lie between d levels, whose masses depend strongly on the functional."}, "notes": ["A carrier's mass is the harmonic mean over directions.", "The distance to the next band is the least at one k-point, among the states within 0.1 eV of the edge.", "Values are capped at 50 mₑ. A heavier mass is only rough, and the interpolation's noise can make it far too light.", "Coordinates of k are in the reciprocal axes of the conventional cell.", "The remaining notes are on the crystal's structure and ground state.", "r²SCAN puts Cu's and Ag's filled d levels too high, so such a compound's gap is typically 0.8 to 1.5 eV too narrow, and can close."], "caution": "Some of these results are doubtful; see the notes after them.", "structure": {"cell": {"a": 5.683, "c": 6.39}, "sites": [["Ag", "1a", 0, 0, 0], ["Rh", "1b", 0, 0, 0.5], ["Mo", "2d", "1/3", "2/3", 0.2257], ["O", "2d", "1/3", "2/3", 0.9572], ["O", "6i", 0.1607, 0.8393, 0.3119]], "relaxed_in": "r²SCAN", "starting_structure": "a calculated one from the Alexandria database"}, "values": {"electron_mass_mₑ": 2.9, "electron_masses_by_direction_mₑ": {"in the ab plane": 1.9, "along c": "over 50"}, "electron_density_of_states_mass_mₑ": 14, "effective_density_of_conduction_states_at_300_K_per_cm3": 1.3e+21, "conduction_bottom_at": "near k = (0.19, 0.2, 0.01)", "distance_to_the_next_conduction_band_eV": 0.07, "hole_mass_mₑ": 2.8, "hole_masses_by_direction_mₑ": {"in the ab plane": 2.1, "along c": 7.6}, "hole_density_of_states_mass_mₑ": 6.8, "effective_density_of_valence_states_at_300_K_per_cm3": 4.4e+20, "valence_top_at": "M", "distance_to_the_next_valence_band_eV": 0.04}, "ground_state": {"method": "r²SCAN", "program": "dft", "energy_above_hull_meV_per_atom": 49, "magnetic_order": "none"}, "notes_on_the_results": {"notes": ["Electrons, whose edge lies at a point near k = (0.19, 0.2, 0.01): 1.93 mₑ in the ab plane and 140 along c, with a harmonic mean of 2.87. Their density-of-states mass, with all bands and valleys, is 13.7 mₑ. At the edge's own wavevector, the next band lies 0.28 eV higher. Among the states within 0.1 eV of the edge, that vertical distance falls to about 0.07 eV.", "The gap of these bands, 1.92 eV, is well under HSE06's with spin–orbit coupling, 3.27, but HSE06 can overstate the gaps of such compounds, so either may be the nearer."]}, "run_times": {"this_property": ["r²SCAN single point with band energies, 2 runs (12 atoms, 4×4×4 k-mesh): 6 s (bands at 1 k-point) and 13 s (bands at 55 k-points) on 4 vCPUs (AMD EPYC).", "r²SCAN single point with band energies, 3 runs (12 atoms, 4×4×4 k-mesh): from 9 s (bands at 280 k-points) to 13 s (bands at 320 k-points) on 16 vCPUs (AMD EPYC), summing to 34 s.", "BoltzTraP2, band interpolation and Boltzmann transport (12 atoms, 5 bands, 295 irreducible k-points): 7 s on 4 vCPUs (Intel Xeon).", "Together these used 11 vCPU-minutes."]}}